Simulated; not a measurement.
{"formula": "Ga2O3", "space_group": "Cmc2_1", "property": "effective masses", "method": {"name": "r²SCAN without spin–orbit coupling or phonons, as the bare bands' conductivity masses, averaged over each edge's carriers at 300 K", "program": "The DFT code and BoltzTraP2 26.3.1", "known_error": "We have no test on bands as narrow as its holes', whose masses depend strongly on the functional, and whose real carriers often hop as small polarons, while in our tests the electrons' masses of 12 semiconductors were 8% off HSE06's."}, "notes": ["A carrier's mass is the harmonic mean over directions.", "The distance to the next band is the least at one k-point, among the states within 0.1 eV of the edge.", "The remaining notes are on the crystal's structure and ground state.", "The gap in r²SCAN is typically 20 to 30% too narrow, by our tests."], "caution": "The crystal's structure or ground state is in some doubt; see the notes after the results.", "structure": {"cell": {"a": 9.959, "b": 5.671, "c": 5.073}, "sites": [["Ga", "8b", 0.1636, 0.1654, 0], ["O", "4a", 0, 0.2419, 0.103], ["O", "8b", 0.2132, 0.1251, 0.6508]], "relaxed_in": "r²SCAN", "starting_structure": "a calculated one from the Alexandria database"}, "values": {"electron_mass_mₑ": 0.36, "electron_masses_by_direction_mₑ": {"along c": 0.33, "along a": 0.37, "along b": 0.37}, "electron_density_of_states_mass_mₑ": 0.35, "effective_density_of_conduction_states_at_300_K_per_cm3": 5.2e+18, "conduction_bottom_at": "Γ", "distance_to_the_next_conduction_band_eV": 4.07, "hole_mass_mₑ": 8.0, "hole_masses_by_direction_mₑ": {"along b": 6.1, "along a": 8.4, "along c": 11}, "hole_density_of_states_mass_mₑ": 8.1, "effective_density_of_valence_states_at_300_K_per_cm3": 5.7e+20, "valence_top_at": "Γ", "distance_to_the_next_valence_band_eV": 0.0}, "measured": ["Measured on Ga2O3 (β, C2/m): electron mass 0.284 m_e (single crystal, 300 K, isotropic, no detectable anisotropy, n-type, optical Hall effect).", "Measured on Ga2O3 (β, C2/m): electron mass 0.28 m_e (isotropic average, n-type, optical Hall effect).", "Measured on Ga2O3 (beta, monoclinic, C2/m): electron mass 0.28 m_e.", "Measured on Ga2O3 (β, C2/m): electron mass 0.28 m_e (single crystal, approximate).", "Measured on Ga2O3 (β, C2/m): electron mass 0.28 m_e."], "ground_state": {"method": "r²SCAN", "program": "dft", "energy_above_hull_meV_per_atom": 98, "magnetic_order": "none"}, "notes_on_the_results": {"notes": ["The remaining notes are on the crystal's structure and ground state.", "The crystal lies 98 meV per atom above another structure of this formula, a measured one (COD 2004987) in space group C2/m."]}, "run_times": {"this_property": ["r²SCAN single point with band energies, 3 runs (10 atoms, 72 k-points): from 14 s (bands at 57 k-points) to 23 s (bands at 90 k-points) on 4 vCPUs (Intel Xeon), summing to 59 s.", "r²SCAN single point with band energies, 3 runs (10 atoms, 72 k-points): from 11 s to 51 s (both of those: bands at 320 k-points) on 16 vCPUs (Intel Xeon), summing to 80 s.", "BoltzTraP2, band interpolation and Boltzmann transport (10 atoms, 5 bands, 460 irreducible k-points): 18 s on 4 vCPUs (Intel Xeon).", "Together these used 26 vCPU-minutes."]}}